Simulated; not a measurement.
{"formula": "CdBeSe2", "space_group": "I-42d", "property": "infrared spectrum", "method": {"name": "r²SCAN, from the harmonic vibrations at Γ and the Born charges", "program": "dft", "known_error": "In our tests of r²SCAN on 200 measured infrared and Raman lines of 41 crystals, half of the frequencies were within 1.6% and nine in ten within 7%, soft ones worst, but no intensity was compared with a measurement."}, "notes": ["By symmetry, the optical modes are A1 + 3B1, seen in Raman spectra alone; 3B2 + 6E, seen in both Raman and infrared spectra; and 2A2, seen in neither.", "Only a few kinds of bond are examined in naming a mode's motion, so it may also stretch others.", "The lines are at their harmonic, transverse frequencies. Stability away from Γ wasn't calculated. Intensities are areas, averaged over directions and for a mole of the formula as it's written. A relative one has the largest as 100, and is null where symmetry forbids the line. Brackets give the direction of the field that is absorbed. Only the main shares of the kinetic energy are given.", "The remaining notes are on the crystal's structure and ground state.", "The gap in r²SCAN is typically 20 to 30% too narrow, by our tests."], "structure": {"cell": {"a": 5.731, "c": 10.8}, "sites": [["Cd", "4a", 0, 0, 0], ["Be", "4b", 0, 0, 0.5], ["Se", "8d", 0.3088, 0.25, 0.125]], "relaxed_in": "r²SCAN", "starting_structure": "a calculated one from the Alexandria database"}, "values": {"infrared_active_lines": 9, "strongest_line_cm-1": 470, "its_intensity_km_per_mol": 639, "total_intensity_km_per_mol": 1455, "highest_polar_longitudinal_frequency_cm-1": 503, "lines": [{"frequency_cm-1": 61, "symmetry": "E (⊥ c)", "relative_intensity": 0, "raman_active": true, "kinetic_energy": "Cd 66%, Se 34%"}, {"frequency_cm-1": 79, "symmetry": "B1", "relative_intensity": null, "raman_active": true, "kinetic_energy": "Cd 83%, Se 16%"}, {"frequency_cm-1": 90, "symmetry": "B2 (∥ c)", "relative_intensity": 4, "raman_active": true, "kinetic_energy": "Se 48%, Cd 46%"}, {"frequency_cm-1": 126, "symmetry": "E (⊥ c)", "relative_intensity": 11, "raman_active": true, "kinetic_energy": "Se 61%, Cd 34%"}, {"frequency_cm-1": 176, "symmetry": "A2", "relative_intensity": null, "raman_active": false, "kinetic_energy": "Se 100%"}, {"frequency_cm-1": 180, "symmetry": "A1", "relative_intensity": null, "raman_active": true, "kinetic_energy": "Se 100%"}, {"frequency_cm-1": 182, "symmetry": "E (⊥ c)", "relative_intensity": 13, "raman_active": true, "kinetic_energy": "Se 71%, Cd 29%"}, {"frequency_cm-1": 188, "symmetry": "E (⊥ c)", "relative_intensity": 2, "raman_active": true, "kinetic_energy": "Se 68%, Cd 31%"}, {"frequency_cm-1": 190, "symmetry": "B2 (∥ c)", "relative_intensity": 6, "raman_active": true, "kinetic_energy": "Se 86%"}, {"frequency_cm-1": 199, "symmetry": "A2", "relative_intensity": null, "raman_active": false, "kinetic_energy": "Se 100%"}, {"frequency_cm-1": 201, "symmetry": "B1", "relative_intensity": null, "raman_active": true, "kinetic_energy": "Se 83%, Cd 17%"}, {"frequency_cm-1": 418, "symmetry": "E (⊥ c)", "relative_intensity": 23, "raman_active": true, "kinetic_energy": "Be 94%", "motion": "stretches Be–Se"}, {"frequency_cm-1": 435, "symmetry": "B2 (∥ c)", "relative_intensity": 69, "raman_active": true, "kinetic_energy": "Be 90%", "motion": "stretches Be–Se"}, {"frequency_cm-1": 470, "symmetry": "E (⊥ c)", "relative_intensity": 100, "raman_active": true, "kinetic_energy": "Be 96%", "motion": "stretches Be–Se"}, {"frequency_cm-1": 488, "symmetry": "B1", "relative_intensity": null, "raman_active": true, "kinetic_energy": "Be 98%", "motion": "stretches Be–Se"}]}, "ground_state": {"method": "r²SCAN", "program": "dft", "energy_above_hull_meV_per_atom": 29, "magnetic_order": "none"}, "notes_on_the_results": {"notes": ["The Born charges, as means over directions and each element's atoms, are 2.20 for Cd, 1.78 for Be and −1.99 for Se."]}, "run_times": {"this_property": ["r²SCAN DFPT Γ-point phonons, permittivity and Born charges with their ground state (8 atoms, 5×5×5 k-mesh, further k-points of its own for the field's response): 42 s on 16 vCPUs (AMD EPYC)."]}}